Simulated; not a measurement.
{"formula": "YSc2Mg6", "space_group": "P6/mmm", "property": "surface energy and work function", "of": {"face": "(0 0 0 1)", "terminations": ["YSc2, with 6 Mg at 1.61 Å beneath it as cut", "6 Mg, with YSc2 at 1.61 Å beneath it as cut"]}, "method": {"name": "r²SCAN on a slab", "program": "dft", "known_error": "In our r²SCAN tests, work functions were 0.2 eV too low on average and up to 0.7 (37 faces of 16 crystals), and five elements' mean surface energies within 21% of measurement; compounds' are untested."}, "notes": ["The surface stress is rough: in our test on one face of a metal, it went from 0.8 to 1.9 N/m with the mesh and the thickness.", "The slab's two sides differ, so its energy and stress are their means, and any pair of numbers is in the order of the terminations.", "The slab is bare and stoichiometric. A learned potential (PET-OMat) chose its cut and starting positions, from which r²SCAN relaxed it, with its middle held. A reconstruction may have been missed, and no other thickness was tried."], "structure": {"cell": {"a": 8.855, "c": 3.221}, "sites": [["Y", "1a", 0, 0, 0], ["Sc", "2c", "1/3", "2/3", 0], ["Mg", "6k", 0.3381, 0, 0.5]], "relaxed_in": "r²SCAN", "starting_structure": "a calculated one from the Alexandria database", "slab": {"atoms": 36, "thickness_A": 12.9, "surface_cell": {"a": 8.86, "b": 8.86, "gamma": 120.0}}}, "values": {"mean_surface_energy_J_per_m2": 1.07, "work_function_eV": [2.69, 3.81], "mean_tensile_surface_stress_averaged_over_directions_N_per_m": 0.5, "outer_atoms_move_out_from_slab_middle_A": [{"Y": 0.0, "Sc": -0.22}, {"Mg": -0.09}]}, "ground_state": {"method": "r²SCAN", "program": "dft", "energy_above_hull_meV_per_atom": 40, "magnetic_order": "none"}, "notes_on_the_results": {"notes": ["The cut breaks 17.7 Sc–Mg (3.34 Å), 8.8 Mg–Mg (3.22 Å), 8.8 Y–Mg (3.40 Å), 2.9 Sc–Sc (3.22 Å) and 1.5 Y–Y (3.22 Å) bonds per nm², for the two new faces together.", "Another cut of this face gives 1.06 J/m²."]}, "run_times": {"this_property": ["The learned potential PET-OMat, first guess at the structure, which DFT may not use (9 atoms): 10 s on 4 vCPUs (AMD EPYC).", "The learned potential PET-OMat, screening and relaxations of candidate slabs, 4 runs (at most 112 atoms): from 41 s (1 face) to 2.0 min (10 faces) on 16 vCPUs, summing to 4.8 min.", "r²SCAN relaxation in a fixed cell, 5 runs (cell with vacuum): from 24 s (27 atoms, 36 k-points, 3 steps) to 2.6 min (72 atoms, 15 k-points, 4 steps) on 16 vCPUs (Intel Xeon), summing to 5.2 min.", "r²SCAN single point, 6 runs: from 11 s (18 atoms, 119 k-points, cell with vacuum) to 2.4 min (72 atoms, 28 k-points, cell with vacuum) on 16 vCPUs, summing to 4.5 min.", "r²SCAN single point, 3 runs (9 atoms): from 23 s (1,029 k-points) to 58 s (1,071 k-points) on 4 vCPUs (Intel Xeon), summing to 2.3 min.", "Together these used 4.0 vCPU-hours.", "These runs were for 5 cuts of its faces together."]}}